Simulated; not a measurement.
{"formula": "Re2Al", "space_group": "I4/mmm", "property": "relaxed structure and ground state", "method": {"name": "LDA", "program": "dft", "in_general": "The crystal is relaxed with density functional theory in a plane-wave PAW code, using LDA, the local density approximation, with spin. DFT starts from a learned potential's guess (PET-MAD or PET-OMat) where that lies near the starting structure, and from the starting structure too where the guess goes far. A few collinear magnetic orders are tried wherever a moment survives, and the relaxation keeps the starting symmetry unless such an order lowers it. All this is at 0 K, for perfectly ordered crystals, without zero-point energy, spin–orbit coupling, a Hubbard U or long-range dispersion forces.", "caveats": ["Its PAW files were made for PBE, and in tests two programs' LDA formation energies typically differed by 0.01 eV per atom, and by 0.02 in oxides."]}, "values": {"volume_Å3_per_atom": 13.84, "density_g_per_cm3": 15.98, "formation_energy_eV_per_atom": -0.262, "band_gap_eV": 0.0, "magnetic_order": "none"}, "structure": {"cell": {"a": 2.954, "c": 9.517}, "sites": [["Re", "4e", 0, 0, 0.3313], ["Al", "2a", 0, 0, 0]], "relaxed_in": "LDA", "starting_structure": "a calculated one from the Materials Project", "before_relaxation": {"space_group": "I4/mmm", "cell": {"a": 2.994, "c": 9.54}, "sites": [["Re", "4e", 0, 0, 0.331], ["Al", "2a", 0, 0, 0]]}}, "notes_on_the_results": {"notes": ["Relaxed Re₂Al: space group I4/mmm, 3 atoms in the primitive cell, 13.84 Å³ per atom, 15.98 g/cm³", "Neighbours: Re has 9 Re (4 at 2.60, 4 at 2.95 and 1 at 3.21 Å) and 4 Al at 2.63 Å [1 more Al at 3.15 Å]. Al has 8 Re at 2.63 Å and 4 Al at 2.95 Å.", "Formation energy: −0.262 eV per atom, from hcp Re (space group P6_3/mmc) and fcc Al (space group Fm-3m).", "Magnetism: no moments. No lower state came from starting with parallel spins.", "Band gap (LDA): none, so it is a metal. The density of states at the Fermi level, averaged over about 0.1 eV, is 0.44 per eV per atom."]}, "run_times": {"this_calculation": ["LDA single point, 4 runs (3 atoms): from 3 s (243 k-points, spin-polarised) to 6 s (800 k-points, spin-polarised, light settings) on 4 vCPUs (Intel Xeon), summing to 19 s.", "LDA relaxation, 2 runs (3 atoms): 7 s (972 k-points, 6 steps) and 19 s (6,561 k-points, 4 steps) on 4 vCPUs (Intel Xeon).", "LDA single point with band energies (3 atoms, 1,125 k-points, bands at 544 k-points): 7 s on 4 vCPUs (Intel Xeon).", "Together these used 3.5 vCPU-minutes."]}}